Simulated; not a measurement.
{"formula": "Zn2GeSiAs4", "space_group": "I-4", "property": "elastic stiffness", "method": {"name": "r²SCAN, from the stresses under strains of about 1% with the atoms relaxed, at 0 K", "program": "dft", "known_error": "In our tests of r²SCAN on semiconductors and insulators without moments, the bulk modulus was typically 6% from the measured one (167 crystals), and the shear modulus 4%, mostly too high (57)."}, "notes": ["The constants are the independent ones, in Voigt's notation, with x along a and y in the plane of a and b.", "The first three moduli are a polycrystal's, as Hill's means of Reuss's and Voigt's bounds, and they give the sound speeds and the Debye temperature. The hydrostatic bulk modulus is a single crystal's, in the limit of zero pressure. The minimum conductivity is Cahill's estimate of what vibrations alone would carry in the same solid fully disordered, at high temperature, and isn't the crystal's.", "An elastically stable crystal can still have unstable vibrations."], "structure": {"cell": {"a": 5.64, "c": 11.06}, "sites": [["Zn", "2a", 0, 0, 0], ["Zn", "2c", 0, 0.5, 0.25], ["Ge", "2b", 0, 0, 0.5], ["Si", "2d", 0, 0.5, 0.75], ["As", "8g", 0.2431, 0.256, 0.6276]], "relaxed_in": "r²SCAN", "starting_structure": "a calculated one from the Open Quantum Materials Database"}, "values": {"bulk_modulus_GPa": 73.3, "shear_modulus_GPa": 46.2, "young_modulus_GPa": 114, "poisson_ratio": 0.24, "elastically_stable": true, "elastic_constants_GPa": {"C11": 116, "C12": 50.6, "C13": 52.9, "C33": 114, "C44": 60.0, "C66": 58.2, "C16": 0.4}, "density_g_per_cm3": 5.01, "hydrostatic_bulk_modulus_GPa": 73.3, "bulk_modulus_bounds_GPa": [73.3, 73.3], "shear_modulus_bounds_GPa": [44.0, 48.3], "universal_anisotropy_index": 0.49, "bulk_over_shear_modulus": 1.59, "young_moduli_along_x_y_z_GPa": [84.5, 84.5, 80.3], "linear_compressibilities_along_x_y_z_per_TPa": [4.54, 4.54, 4.57], "longitudinal_sound_speed_km_per_s": 5.19, "transverse_sound_speed_km_per_s": 3.03, "mean_sound_speed_km_per_s": 3.36, "debye_temperature_K": 358, "minimum_lattice_thermal_conductivity_W_per_m_K": 0.8}, "ground_state": {"method": "r²SCAN", "program": "dft", "energy_above_hull_meV_per_atom": 0, "magnetic_order": "none"}, "notes_on_the_results": {"notes": ["The remaining notes are on the crystal's structure and ground state.", "At its size, the gap in r²SCAN is typically 20 to 40% too narrow, by our tests, and can be under half the real one."]}, "run_times": {"this_property": ["r²SCAN relaxation in a fixed cell for the elastic constants, 4 runs (8 atoms, 5×5×5 k-mesh): from 17 s (4 steps) to 24 s (5 steps) on 16 vCPUs (AMD EPYC), summing to 82 s."]}}